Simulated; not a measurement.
{"formula": "TiPtCuGa", "space_group": "F-43m", "property": "band gap", "method": {"name": "HSE06, without phonons or spin–orbit coupling", "program": "dft", "known_error": "In our tests HSE06 closed several narrow gaps, of up to 0.3 eV, and an optical one of 0.75 eV. A zero can also be false where the real crystal has a lower symmetry."}, "structure": {"cell": {"a": 6.113}, "sites": [["Ti", "4a", 0, 0, 0], ["Pt", "4c", 0.25, 0.25, 0.25], ["Cu", "4d", 0.75, 0.75, 0.75], ["Ga", "4b", 0.5, 0.5, 0.5]], "relaxed_in": "r²SCAN", "starting_structure": "a calculated one from the Open Quantum Materials Database"}, "values": {"band_gap_eV": 0.0, "band_gap_with_spin_orbit_eV": null}, "ground_state": {"method": "r²SCAN", "program": "dft", "energy_above_hull_meV_per_atom": 48, "band_gap_eV": 0.0, "band_gap_with_spin_orbit_eV": 0.0, "magnetic_order": "none"}, "notes_on_the_results": {"notes": ["HSE06 with spin–orbit coupling wasn't run, since so plain a metal would have no gap with it either."]}, "run_times": {"this_property": ["HSE06 single point with band energies (4 atoms, 7×7×7 k-mesh, bands at 5 k-points): 16 s on 16 vCPUs (AMD EPYC)."]}}